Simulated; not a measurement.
{"formula": "Mg2Au4Zn3", "space_group": "C2/m", "property": "orbital make-up of the electronic states", "method": {"name": "r²SCAN, with Löwdin's projections of the states", "program": "our DFT code", "known_error": "In our tests on 61 crystals, our DFT code and VASP agreed within 0.05 eV on a centre and 1 point on a share nine times in ten, but another choice of orbitals often changes a share by 10 to 60% of itself, and typically moves a centre by 0.1 eV, or by 0.3 for an early metal's d and 0.7 for a metal's p."}, "notes": ["Our DFT code projects the states on free atoms' orbitals, made orthogonal by Löwdin's method, and our own script averages over energy, so counts and shares are approximate.", "A shell's centre is the mean energy of the middle 80% of its filled states, over all its element's atoms, and its marks are the means around their 10% and 90% points. Its count includes its share of the bonds, so a formally empty shell has one too.", "In our tests against measurement (in arXiv:1505.05245 and arXiv:2007.11150), r²SCAN put the d states of Zn and Cd 1.6 to 3.2 eV too high.", "Energies are from the Fermi level, and states are counted down to −12 eV, or −17 for Zn 3d. A shell may have gaps between its marks, so its centre is a mean and needn't be a level. Weight in a distant band can pull a mark far out, and the centre too.", "Densities of states are of both spins, and are converged to about 5%, except beside narrow peaks and in dips. Those at the Fermi level are averaged over about 0.1 eV, so beside a steep edge they take in its tail.", "These states are calculated without spin–orbit coupling, which would split Au 5d."], "caution": "Some of these results are doubtful; see the notes after them.", "structure": {"cell": {"a": 8.609, "b": 4.154, "c": 8.473, "beta": 104.13}, "sites": [["Mg", "4i", 0.3139, 0, 0.7794], ["Au", "4i", 0.0345, 0, 0.3404], ["Au", "4i", 0.3492, 0, 0.1129], ["Zn", "2a", 0, 0, 0], ["Zn", "4i", 0.3482, 0, 0.44]], "relaxed_in": "r²SCAN", "starting_structure": "a calculated one from the Alexandria database"}, "values": {"filled_shells": {"Au 5d": {"electrons_per_atom": 9.8, "centre_eV": -5.19, "lower_mark_eV": -6.7, "upper_mark_eV": -3.8}, "Zn 3d": {"electrons_per_atom": 10.0, "centre_eV": -7.86, "lower_mark_eV": -8.2, "upper_mark_eV": -7.0}}, "states_at_the_fermi_level_per_eV_per_atom": 0.25, "mean_states_per_eV_per_atom_in_ranges_from_the_fermi_level": {"−1.5 to 0 eV": 0.26, "−0.3 to 0 eV": 0.26, "0 to 0.3 eV": 0.26, "0 to 1.5 eV": 0.27}, "shares_at_the_fermi_level_percent": {"Au 5d": 9, "Zn 3d": 1, "the rest": 90}, "states_at_the_fermi_level_per_eV_per_atom_of_its_element": {"Au 5d": 0.053, "Zn 3d": 0.004}}, "ground_state": {"method": "r²SCAN", "program": "our DFT code", "energy_above_hull_meV_per_atom": 38, "magnetic_order": "none"}, "notes_on_the_results": {"notes": ["Within 1.5 eV of the Fermi level the density of states, per eV and atom and averaged over about 0.1 eV, is highest (0.29) at −0.70 eV. Within 1.5 eV of the Fermi level it is lowest (0.23) at the lower end of that range.", "The rest of the states lies in shells that aren't named, such as most elements' outer s, or in no orbital, as between the atoms. At the Fermi level it is so large that the named shells are a poor description. Most metals' empty p shells aren't projected on, so their neighbours' counts and shares take in part of that weight."]}, "run_times": {"this_property": ["Our DFT code, r²SCAN single point with density of states (9 atoms, 500 k-points, 2,592-point k-mesh for the density of states): 45 s on 16 vCPUs (AMD EPYC)."]}}